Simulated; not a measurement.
{"formula": "BaMgAgAs2", "space_group": "I-4m2", "property": "Bader charges", "method": {"name": "r²SCAN, with Bader's analysis of the density", "program": "our DFT code", "known_error": "In our tests on over 100 crystals, our DFT code's and VASP's mean charges of an element differed by 0.01 e in the median, and by about 0.3 e at most, in perchlorates, where our DFT code's match a calculation with all the electrons."}, "notes": ["A Bader charge is not an oxidation state: in a salt it's usually smaller, and in an alloy it also counts how the atoms share the space.", "Our own script averages the atoms' charges, and gives any maximum of the density on a bond between two like atoms of a non-metal or metalloid to those atoms.", "Electrons between the atoms, as in an electride, count as an atom's unless the density has a maximum there."], "values": {"mean_charges_e": {"Ba": 1.36, "Mg": 1.6, "Ag": -0.24, "As": -1.36}, "mean_basin_volumes_Å3": {"Ba": 27.5, "Mg": 6.6, "Ag": 23.1, "As": 32.6}}, "structure": {"cell": {"a": 4.362, "c": 12.857}, "sites": [["Ba", "2a", 0, 0, 0], ["Mg", "2c", 0, 0.5, 0.25], ["Ag", "2d", 0, 0.5, 0.75], ["As", "4e", 0, 0, 0.3728]], "relaxed_in": "r²SCAN", "starting_structure": "a calculated one from the Alexandria database"}, "ground_state": {"method": "r²SCAN", "program": "our DFT code", "energy_above_hull_meV_per_atom": 72, "magnetic_order": "none"}, "run_times": {"this_property": ["Our DFT code, r²SCAN single point with Bader charges (5 atoms, 800 k-points): 19 s on 4 vCPUs (AMD EPYC)."]}}